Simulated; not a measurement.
{"series": "β-Hydride elimination from iBu in MMe2(iBu), in the gas", "what_changes": "the central atom, M", "about": "These values are gathered from the members' own records, and the series may have further members that aren't given here. A pair of members is compared in the methods that have both. The methods disagree on it if two put it in opposite orders, each by more than any stated margin, and it's otherwise too close to tell if one is within that margin. Signs are counted likewise. A percentage is null where the mean size is within the margin. Agreement between methods doesn't show that they're right.", "quantities": [{"quantity": "the reaction's enthalpy at 298 K, in kJ/mol", "methods_and_checks": ["Single points, in Gaussian bases, on PBE0-D3(BJ) structures, with shared vibrational and spin–orbit terms. CCSD(T) is in a triple-zeta basis, with MP2's correction to quadruple zeta. A member may never have been made. The check that follows covers only the members that are marked as within it. On 16 measured enthalpies of reductive elimination (of H2, CH4, SiH4 or a halogen, mostly from groups 13 and 14), ωB97M-V is off by a mean of 11 kJ/mol (3.7%), and passes the marks that were set beforehand."], "members": [{"member": "BMe2(iBu)", "ωB97M-V": 118.5, "PBE0-D3(BJ)": 126.8, "r²SCAN-D4": 118.6, "ωB97M(2)": 119.0, "CCSD(T)": 115.7}, {"member": "AlMe2(iBu)", "ωB97M-V": 104.4, "PBE0-D3(BJ)": 112.6, "r²SCAN-D4": 105.2, "ωB97M(2)": 104.0, "CCSD(T)": 101.4}, {"member": "GaMe2(iBu)", "ωB97M-V": 93.8, "PBE0-D3(BJ)": 102.0, "r²SCAN-D4": 93.9, "ωB97M(2)": 96.7, "CCSD(T)": 96.5}, {"member": "InMe2(iBu)", "ωB97M-V": 83.7, "PBE0-D3(BJ)": 91.7, "r²SCAN-D4": 83.4, "ωB97M(2)": 87.4, "CCSD(T)": 87.6}], "agreement": {"margin": 4.0, "all methods": {"on_each_member's_sign": {"agree": 4, "disagree": 0}, "on_each_pair's_order": {"agree": 6, "disagree": 0}}, "PBE0-D3(BJ) against ωB97M-V": {"on_each_member's_sign": {"agree": 4, "disagree": 0}, "on_each_pair's_order": {"agree": 6, "disagree": 0}, "mean_difference": 8.17, "mean_absolute_difference_as_percent_of_the_mean_size": 8.2, "mean_absolute_difference_in_changes_between_members_as_percent_of_their_mean_size": 0.8}, "r²SCAN-D4 against ωB97M-V": {"on_each_member's_sign": {"agree": 4, "disagree": 0}, "on_each_pair's_order": {"agree": 6, "disagree": 0}, "mean_difference": 0.175, "mean_absolute_difference_as_percent_of_the_mean_size": 0.3, "mean_absolute_difference_in_changes_between_members_as_percent_of_their_mean_size": 2.9}, "ωB97M(2) against ωB97M-V": {"on_each_member's_sign": {"agree": 4, "disagree": 0}, "on_each_pair's_order": {"agree": 6, "disagree": 0}, "mean_difference": 1.68, "mean_absolute_difference_as_percent_of_the_mean_size": 1.9, "mean_absolute_difference_in_changes_between_members_as_percent_of_their_mean_size": 12.8}, "CCSD(T) against ωB97M-V": {"on_each_member's_sign": {"agree": 4, "disagree": 0}, "on_each_pair's_order": {"agree": 6, "disagree": 0}, "mean_difference": 0.2, "mean_absolute_difference_as_percent_of_the_mean_size": 3.1, "mean_absolute_difference_in_changes_between_members_as_percent_of_their_mean_size": 22.8}}}, {"quantity": "the saddle point's enthalpy over the separate reactants at 298 K, in kJ/mol", "methods_and_checks": ["Single points, in Gaussian bases, on PBE0-D3(BJ) structures, with shared vibrational and spin–orbit terms. CCSD(T) is in a triple-zeta basis, with MP2's correction to quadruple zeta. A member may never have been made. The check that follows covers only the members that are marked as within it. A check on 9 measured activation energies (of β-hydride elimination from alkyls of B, Al and Ga, and of the decay of SiH4, Si2H6 and GeH4) missed its marks, as only 5 gave a saddle in PBE0. With ωB97M-V added for such saddles, 9 of the same cases give one, and ωB97M-V is off by a mean of 10 kJ/mol (6.3%), and most on Si2H6, whose saddle lies under its products. Its changes between like molecules are 83% off, and too few are clear for a verdict."], "members": [{"member": "BMe2(iBu)", "note": "It's within the check. PBE0-D3(BJ) gave no saddle here that could be followed down to both sides, so for this barrier the structures and vibrations of the saddle and the reactants are ωB97M-V's.", "ωB97M-V": 119.0, "PBE0-D3(BJ)": 111.9, "r²SCAN-D4": 108.2, "ωB97M(2)": 119.9, "CCSD(T)": 120.5}, {"member": "AlMe2(iBu)", "note": "It's within the check.", "ωB97M-V": 105.2, "PBE0-D3(BJ)": 97.8, "r²SCAN-D4": 85.7, "ωB97M(2)": 108.8, "CCSD(T)": 108.9}, {"member": "GaMe2(iBu)", "note": "It's within the check.", "ωB97M-V": 126.4, "PBE0-D3(BJ)": 120.3, "r²SCAN-D4": 106.9, "ωB97M(2)": 126.1, "CCSD(T)": 125.2}, {"member": "InMe2(iBu)", "ωB97M-V": 133.5, "PBE0-D3(BJ)": 128.5, "r²SCAN-D4": 114.6, "ωB97M(2)": 132.6, "CCSD(T)": 133.1}], "agreement": {"margin": 4.0, "all methods": {"on_each_member's_sign": {"agree": 4, "disagree": 0}, "on_each_pair's_order": {"agree": 5, "disagree": 0, "too_close_to_tell": 1}}, "PBE0-D3(BJ) against ωB97M-V": {"on_each_member's_sign": {"agree": 4, "disagree": 0}, "on_each_pair's_order": {"agree": 6, "disagree": 0}, "mean_difference": -6.4, "mean_absolute_difference_as_percent_of_the_mean_size": 5.3, "mean_absolute_difference_in_changes_between_members_as_percent_of_their_mean_size": 8.9}, "r²SCAN-D4 against ωB97M-V": {"on_each_member's_sign": {"agree": 4, "disagree": 0}, "on_each_pair's_order": {"agree": 5, "disagree": 0, "too_close_to_tell": 1}, "mean_difference": -17.2, "mean_absolute_difference_as_percent_of_the_mean_size": 14.2, "mean_absolute_difference_in_changes_between_members_as_percent_of_their_mean_size": 28.9}, "ωB97M(2) against ωB97M-V": {"on_each_member's_sign": {"agree": 4, "disagree": 0}, "on_each_pair's_order": {"agree": 6, "disagree": 0}, "mean_difference": 0.825, "mean_absolute_difference_as_percent_of_the_mean_size": 1.2, "mean_absolute_difference_in_changes_between_members_as_percent_of_their_mean_size": 15.9}, "CCSD(T) against ωB97M-V": {"on_each_member's_sign": {"agree": 4, "disagree": 0}, "on_each_pair's_order": {"agree": 6, "disagree": 0}, "mean_difference": 0.9, "mean_absolute_difference_as_percent_of_the_mean_size": 1.4, "mean_absolute_difference_in_changes_between_members_as_percent_of_their_mean_size": 18.0}}}]}